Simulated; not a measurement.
{"step": "H in the O vacancy → the vacancy + H on a nearby anion, in a cell of charge +1", "site": "a vacancy of O", "place": "0.7 Å into the amorphous Al₂O₃ from interface 2, β-Ga₂O₃(-201) over amorphous Al₂O₃", "stack": "amorphous Al₂O₃ on β-Ga₂O₃(-201)", "series": ["the reactions of one O vacancy (at O254, a vacancy of O) in a stack of amorphous Al₂O₃ on β-Ga₂O₃(-201), by the reagent", "the step H in the O vacancy → the vacancy + H on a nearby anion, in a cell of charge +1, at the O vacancy of β-Ga₂O₃ in a stack of amorphous Al₂O₃ on β-Ga₂O₃(-201), by its depth at interface 2, β-Ga₂O₃(-201) over amorphous Al₂O₃"], "model": "The clean cell has 270 atoms and is 10.6 × 10.6 Å in the plane. It repeats 14 Å of β-Ga₂O₃ and 11 Å of amorphous Al₂O₃, with no vacuum. The periodic stack has 14 Å of β-Ga₂O₃(-201), at its own lattice, and 11 Å of amorphous Al₂O₃, with two abrupt interfaces and no hydrogen. The glass was melted and quenched between the crystal's faces, with springs to keep the crystal whole, on the learned potential NEP89, and then annealed on the learned potential PET-MAD, while a restraint kept the layers from polarising along the normal. This one was chosen from 8 that r²SCAN relaxed, by their energies, gaps, built-in fields and odd coordinations. r²SCAN aged it by keeping whichever of 350 local disturbances lowered it, and relaxed its atoms and its period. It keeps a mean in-plane tension of 4 GPa, the interfaces' own included. It is one model of many possible local structures. The Al₂O₃ has partly ordered, following the crystal, with its O in five planes, so it is no true glass, though its band edges are taken as the glass's.", "method": "Plane-wave PAW DFT in our DFT code, with waves that fade out about a cutoff of 510 eV and end at 561, the one k-point (¼, ¼, ¼) and 0.01 eV of Gaussian smearing. A model of springs sketched routes for this step, with its possible partners and the sides from which they meet. A learned potential followed those, and proposed 4 routes. The meta-GGA r²SCAN took a single point at each one's top, and relaxed the ends of each, with all atoms free in a fixed lattice. It ran a climbing-image nudged elastic band of five inner images on 3 of them, and the one with about the lowest top is given, with a preference for the named bonds and for low ends. The screened hybrid HSE06 then relaxed that route's ends and band again. The values in the double range-separated hybrid HISS are single points on HSE06's structures. A charge's periodic images are removed by this study's own solution of Komsa and Pasquarello's model for layered dielectrics. A band edge is the bulk's in the same functional, lined up by the potential in its layer. Every functional's start, top and end were solved with a search for lower electronic states. This is one step at one site of one model, and another mechanism can be lower. The energies have no vibrations, tunnelling or temperature.", "known_errors": "Against 10 measured activation energies of H₂'s reaction with dangling bonds and of the H's loss, with zero-point terms, HSE06 was 0.35 eV off on average (16% of their size). That missed our marks, but beat predicting no change between like cases. The others' mean misses were: HISS 0.36 eV (17%), r²SCAN 0.39 eV (18%). At the Si and Ge of a channel, its barriers counted from H₂ in the gas were on average 0.33 eV too low (21%), and its energies to free an H atom 0.48 eV too high (18%). Some of the measured barriers count from H₂ dissolved in the oxide, which could move that first error by 0.1 eV (6%) either way. Those are all in Si, SiGe, SiC or SiO₂, and no other material's, passivant's or step's energy was checked. In 162 cases drawn at random, a wider search from another seed found a top over 0.1 eV lower in r²SCAN for 11, by up to 1.05 eV (65% of its barrier). In 124 cases, VASP's r²SCAN barrier on the same structures differed by 0.01 eV on average (0.9%).", "notes": ["In r²SCAN the end lies under 0.03 eV below the top, and so is hardly a minimum.", "In r²SCAN another route's end, with the products placed otherwise, lies 0.79 eV under this one's, so the barrier from there is that much higher.", "The two paths differ in whether Ga1–O146 and Ga4–O235 change, so some of the functionals' spread may come from that."], "conventions": "The reaction energy is the end's less the start's. Each is this route's own local minimum, with the reactants or the products side by side, and their lowest form can lie well under it. Atoms keep their numbers in the clean stack, but for added ones and the site's own H, which follow those, and z runs across the layers. Each near atom is given in one periodic image, so a bond may cross the cell's edge. An IAO charge is an atom's charge in our DFT code's intrinsic atomic orbitals. This thin cell's gap is wider than the bulk's, so it can hold a carrier on atoms that it would leave in a thick layer.", "bonds_in_HSE06": {"broken": ["Ga1–O146", "Ga1–O204", "Ga3–H271", "Ga4–O235"], "formed": ["Ga1–H271", "O204–H271"]}, "barrier_eV": {"HSE06": 2.42, "HISS": 2.49, "r²SCAN": 2.45}, "reverse_barrier_eV": {"HSE06": 0.03, "HISS": 0.0, "r²SCAN": 0.0}, "reaction_energy_eV": {"HSE06": 2.39, "HISS": 2.49, "r²SCAN": 2.45}, "agreement_of_the_functionals": {"spread_of_the_barrier": "0.07 eV, or 3% of HSE06's barrier", "all_give_the_reaction_energy_one_sign": true}, "paths": {"HSE06": {"distance_along_it_angstrom": [0.0, 0.58, 1.16, 1.79, 2.38, 2.99, 3.29], "uncorrected_energy_eV": [0.0, 0.07, 0.25, 0.72, 1.57, 2.43, 2.4], "lengths_angstrom": {"Ga1–O146": [1.95, 1.97, 1.98, 2.03, 2.27, 2.36, 2.36], "Ga1–O204": [2.09, 2.2, 2.43, 2.75, 2.92, 2.78, 2.81], "Ga1–H271": [2.21, 1.86, 1.68, 1.56, 1.5, 1.7, 1.82], "Ga3–H271": [1.76, 1.97, 2.24, 2.56, 2.78, 2.95, 3.02], "Ga4–O235": [2.12, 2.25, 2.44, 2.47, 2.46, 2.47, 2.49], "O204–H271": [2.53, 2.46, 2.42, 2.19, 1.79, 1.15, 1.02]}}, "r²SCAN": {"distance_along_it_angstrom": [0.0, 0.65, 1.05, 1.7, 2.31, 2.95, 3.11], "uncorrected_energy_eV": [0.0, 0.08, 0.18, 0.67, 1.58, 2.45, 2.45], "lengths_angstrom": {"Ga1–O204": [2.08, 2.21, 2.35, 2.69, 2.85, 2.74, 2.75], "Ga1–H271": [2.2, 1.75, 1.68, 1.56, 1.51, 1.71, 1.76], "Ga3–H271": [1.76, 2.11, 2.24, 2.61, 2.86, 3.05, 3.09], "O204–H271": [2.53, 2.44, 2.42, 2.2, 1.77, 1.12, 1.05]}}}, "hydrogen's_vibrations_in_r²SCAN": {"moving_atoms_with_all_others_held": ["H271"], "harmonic_modes_per_cm": {"start": [799, 1118, 1349], "top": [765, 1066, 1562], "end": [980, 1022, 2133]}, "note": "The top's unstable mode needs atoms that are held here, so it isn't among these, and the top's zero-point term keeps a mode too many.", "zero_point_energy_to_add_eV": {"barrier": {"H": 0.008, "D": 0.006}, "reverse_barrier": {"H": -0.046, "D": -0.033}, "reaction_energy": {"H": 0.054, "D": 0.038}}}, "rates": {"about": "Estimates as (kT/h) exp(−barrier/kT), with any zero-point term above, and with no entropy or tunnelling. They are for atoms that already lie as at that end, so the supply of a reactant isn't in them. A barrier under 0.15 eV has none, nor has a path with no top between its ends, or an end that is held or that lies over a dip. The isotope ratio is from the harmonic partition functions of the modes above. An error of 0.1 eV is a factor of 18 at 125 °C, and of 6 at 400 °C.", "forward at 125 °C": {"log10_per_second": {"HSE06": -17.8, "HISS": -18.7, "r²SCAN": -18.2}, "spread_in_decades": 0.9, "rate_over_that_with_D_for_every_moving_H": 0.9}, "forward at 400 °C": {"log10_per_second": {"HSE06": -5.0, "HISS": -5.6, "r²SCAN": -5.3}, "spread_in_decades": 0.6, "rate_over_that_with_D_for_every_moving_H": 1.0}}, "electrons_in_HSE06": {"gap of β-Ga₂O₃, eV": 4.19, "start": {"iao_charges": {"H271": -0.22, "Al185": 1.35, "Ga3": 1.02, "Ga1": 1.11, "Al178": 1.23, "O204": -0.83}, "localised orbitals over the valence edge of β-Ga₂O₃": [{"eV": 6.47, "spin": "both", "filling": 0.0, "largest_shares": {"Ga1": 0.12, "H271": 0.07, "Ga3": 0.05, "Ga4": 0.05}}]}, "top": {"iao_charges": {"H271": 0.2, "Al185": 1.34, "Ga3": 1.1, "Ga1": 0.62, "Al178": 1.26, "O204": -0.78}, "localised orbitals over the valence edge of β-Ga₂O₃": [{"eV": 2.4, "spin": "both", "filling": 1.0, "largest_shares": {"Ga1": 0.22, "H271": 0.21, "O204": 0.12, "O146": 0.08}}]}, "end": {"iao_charges": {"H271": 0.29, "Al185": 1.34, "Ga3": 1.06, "Ga1": 0.57, "Al178": 1.25, "O204": -0.74}, "localised orbitals over the valence edge of β-Ga₂O₃": [{"eV": 2.47, "spin": "both", "filling": 1.0, "largest_shares": {"Ga1": 0.26, "H271": 0.15, "O146": 0.09, "O252": 0.07}}, {"eV": 5.95, "spin": "both", "filling": 0.0, "largest_shares": {"Ga3": 0.12, "Ga1": 0.04, "H271": 0.04, "O135": 0.04}}]}}, "ends_in_HSE06": {"start": [{"atom": "H271", "bonds_angstrom": {"Ga3": 1.764}}, {"atom": "Al185", "bonds_angstrom": {"O229": 1.747, "O127": 1.785, "O208": 1.839, "O135": 1.881}, "bond_angles_degrees": [87.5, 90.0, 99.3, 113.2, 126.3, 136.9]}, {"atom": "Ga3", "bonds_angstrom": {"H271": 1.764, "O149": 1.85, "O135": 1.945, "O146": 1.951, "O216": 2.158, "O267": 2.27}}, {"atom": "Ga1", "bonds_angstrom": {"O147": 1.854, "O139": 1.877, "O146": 1.954, "O204": 2.085, "O252": 2.229}}, {"atom": "Al178", "bonds_angstrom": {"O237": 1.825, "O207": 1.825, "O213": 1.846, "O216": 1.888, "O204": 1.964}}, {"atom": "O204", "bonds_angstrom": {"Al160": 1.796, "Al178": 1.964, "Al188": 1.998, "Ga1": 2.085}, "bond_angles_degrees": [94.2, 97.8, 106.3, 112.0, 119.2, 123.9]}], "end": [{"atom": "H271", "bonds_angstrom": {"O204": 1.018, "Ga1": 1.816}, "bond_angles_degrees": [163.6]}, {"atom": "Al185", "bonds_angstrom": {"O229": 1.749, "O127": 1.794, "O208": 1.832, "O135": 1.841}, "bond_angles_degrees": [87.6, 91.5, 101.9, 113.0, 128.6, 131.5]}, {"atom": "Ga3", "bonds_angstrom": {"O149": 1.843, "O146": 1.861, "O135": 1.907, "O216": 2.062}, "bond_angles_degrees": [80.7, 89.8, 106.9, 110.5, 110.8, 151.1]}, {"atom": "Ga1", "bonds_angstrom": {"H271": 1.816, "O139": 1.816, "O147": 1.967, "O252": 2.164}, "bond_angles_degrees": [83.4, 87.0, 97.7, 98.7, 100.6, 172.5]}, {"atom": "Al178", "bonds_angstrom": {"O237": 1.788, "O207": 1.807, "O213": 1.822, "O216": 1.852, "O204": 2.051}}, {"atom": "O204", "bonds_angstrom": {"H271": 1.018, "Al160": 1.81, "Al188": 1.992, "Al178": 2.051}, "bond_angles_degrees": [79.7, 98.8, 99.8, 105.2, 122.8, 134.2]}]}, "near_atoms_in_HSE06_angstrom": {"start": {"H271": [-1.96, -0.06, -0.01], "O204": [0.53, -0.48, -0.21], "Ga1": [-0.32, 0.79, 1.21], "Al178": [-0.92, -1.0, -1.42], "O146": [-0.71, -0.98, 1.94], "Al160": [2.05, 0.21, -0.89], "Al188": [0.45, -2.17, 0.85], "O213": [-0.81, 0.62, -2.3], "O216": [-1.14, -2.41, -0.19], "O147": [1.35, 1.2, 1.91], "O252": [-0.54, 2.56, -0.13], "Ga3": [-2.46, -1.31, 1.13], "Al172": [-1.4, 2.15, -1.64], "O124": [1.81, -1.64, 2.14], "O206": [1.87, 0.29, -2.61], "O237": [0.04, -1.91, -2.68], "O139": [-1.46, 1.9, 2.21], "O225": [1.51, -3.17, -0.3], "O236": [3.34, -1.01, -0.46], "O207": [-2.43, -1.63, -2.23], "O208": [-3.09, 1.99, -0.95], "Al174": [0.27, -0.27, -3.7], "O135": [-3.54, 0.1, 1.91], "Al185": [-3.77, 1.51, 0.69], "O267": [-4.37, -1.54, -0.07], "Al173": [-1.53, -2.55, -3.74], "O235": [2.5, 4.59, -0.34], "Ga4": [3.99, 5.18, 1.05]}, "top, those over 0.1 Å from the start": {"H271": [0.0, 0.0, 0.0], "O204": [0.74, -0.79, -0.41], "Ga1": [-0.51, 1.13, 1.17], "Al178": [-0.89, -1.06, -1.52], "O146": [-0.58, -1.07, 2.0], "Al160": [2.18, 0.11, -0.99], "O216": [-1.24, -2.27, -0.15], "O147": [1.29, 1.33, 1.88], "O252": [-0.6, 2.87, -0.15], "Ga3": [-2.28, -1.33, 1.31], "O206": [1.91, 0.23, -2.7], "O237": [0.01, -1.99, -2.74], "O139": [-1.47, 2.12, 2.35], "O236": [3.42, -1.1, -0.5], "O135": [-3.33, 0.16, 1.78], "O235": [2.29, 4.43, -0.37], "Ga4": [4.09, 5.22, 1.12]}, "end, those over 0.1 Å from the start": {"H271": [0.19, -0.07, 0.01], "O204": [0.79, -0.78, -0.4], "Ga1": [-0.58, 1.11, 1.15], "Al178": [-0.91, -1.05, -1.52], "O146": [-0.56, -1.1, 1.99], "Al160": [2.24, 0.12, -1.01], "Al188": [0.52, -2.26, 0.92], "O216": [-1.2, -2.28, -0.16], "O147": [1.25, 1.3, 1.84], "O252": [-0.59, 2.85, -0.14], "Ga3": [-2.27, -1.28, 1.29], "O206": [1.93, 0.23, -2.7], "O139": [-1.5, 2.12, 2.35], "O225": [1.52, -3.27, -0.29], "O236": [3.45, -1.11, -0.51], "O135": [-3.4, 0.15, 1.84], "O235": [2.28, 4.42, -0.38], "Ga4": [4.09, 5.22, 1.13]}}, "other_routes_in_r²SCAN": ["Its top lies 0.16 eV over the given one's.", "Its top lies 0.22 eV over the given one's.", "Its end relaxed to the start's bonds, or most of the way."], "run_times": ["r²SCAN relaxation in our DFT code (270 atoms): 60 s on 16 vCPUs (AMD EPYC).", "r²SCAN single point with a search for lower states in our DFT code, 4 runs (270 atoms): 108 to 130 s each on 16 vCPUs (AMD EPYC).", "sketches of the reaction's routes from a model of springs: 4 s on 2 vCPUs (AMD EPYC).", "searches for saddles and their ends with a learned potential, and not DFT (270 atoms): 34 s on one shared H100.", "r²SCAN single point in our DFT code, 4 runs (270 atoms): 37 to 72 s each on 16 vCPUs (AMD EPYC, Intel Xeon).", "r²SCAN relaxation of a reaction's end in our DFT code, 8 runs (270 atoms): 55 to 158 s each on 16 vCPUs (AMD EPYC, Intel Xeon).", "r²SCAN elastic band in our DFT code, 3 runs (270 atoms): 632 to 883 s each on 16 vCPUs (AMD EPYC, Intel Xeon).", "HSE06 relaxation in our DFT code (270 atoms): 278 s on 16 vCPUs (AMD EPYC).", "HSE06 single point with a search for lower states in our DFT code, 4 runs (270 atoms): 558 to 1,477 s each on 32 vCPUs (AMD EPYC, Intel Xeon).", "HSE06 relaxation of a reaction's end in our DFT code, 2 runs (270 atoms): 198 to 1,465 s each on 16 vCPUs (AMD EPYC, Intel Xeon).", "HSE06 elastic band in our DFT code (270 atoms): 4,630 s on 32 vCPUs (AMD EPYC 9755).", "HISS single point with a search for lower states in our DFT code, 4 runs (270 atoms): 688 to 1,047 s each on 32 vCPUs (AMD EPYC, Intel Xeon).", "r²SCAN displacements of hydrogen in our DFT code, 3 runs (270 atoms): 149 to 214 s each on 16 vCPUs (AMD EPYC)."]}